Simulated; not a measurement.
{"formula": "BaSn2O3", "space_group": "Imma", "property": "band gap under pressure", "method": {"name": "r²SCAN, from cells of slightly less and more volume with the shape and atoms relaxed, at 0 K", "program": "dft", "known_error": "In our tests of r²SCAN on nine mostly stiff crystals without moments, the gap's dE/d ln V was on average 1.0 eV from the measured one and its dE/dP 7 meV per GPa, though a soft crystal's error per GPa can be many times that."}, "notes": ["The slopes leave out spin–orbit coupling, which can change them."], "caution": "The crystal's structure or ground state is in some doubt; see the notes after the results.", "structure": {"cell": {"a": 6.203, "b": 8.119, "c": 10.253}, "sites": [["Ba", "4e", 0, 0.25, 0.0459], ["Sn", "8h", 0, 0.0013, 0.6543], ["O", "4e", 0, 0.25, 0.3143], ["O", "8f", 0.2789, 0, 0]], "relaxed_in": "r²SCAN", "starting_structure": "a calculated one from the Open Quantum Materials Database"}, "values": {"gap_slope_with_pressure_meV_per_GPa": -99.0, "gap_slope_with_log_volume_eV": 3.08, "least_direct_gap_slope_with_log_volume_eV": 5.78, "hydrostatic_bulk_modulus_GPa": 31.1}, "ground_state": {"method": "r²SCAN", "program": "dft", "energy_above_hull_meV_per_atom": 98, "band_gap_eV": 0.93, "band_gap_with_spin_orbit_eV": 0.93, "magnetic_order": "none"}, "notes_on_the_results": {"notes": ["With 2% less and more volume (steps of 0.02 in ln V), and the shape and atoms relaxed, the pressure changes by +0.62 and −0.62 GPa, which is a bulk modulus of 31.1 GPa. Each 1% of volume changes a by −0.07%, b by 0.15% and c by 0.92%.", "The r²SCAN gap changes by −65 meV when squeezed and by +59 meV when stretched, so dE/d ln V is 3.08 eV and dE/dP is −99.0 meV per GPa.", "The least direct gap changes by −115 meV when squeezed and by +117 meV when stretched, so its dE/d ln V is 5.78 eV and its dE/dP is −186.0 meV per GPa.", "The remaining notes are on the crystal's structure and ground state.", "Another structure of this formula, one from OQMD in space group C2/c, lies 15 meV per atom below the crystal.", "At its size, the gap in r²SCAN is typically 20 to 40% too narrow, by our tests, and can be under half the real one."]}, "run_times": {"this_property": ["r²SCAN relaxation in a fixed cell, 8 runs (12 atoms, 144 k-points): from 11 s (3 steps) to 15 s (4 steps) on 16 vCPUs (AMD EPYC), summing to 1.8 min.", "r²SCAN single point with band energies, 3 runs (12 atoms, 96 k-points, bands at 48 k-points): 20 s each on 4 vCPUs (AMD EPYC), summing to 60 s.", "Together these used 32 vCPU-minutes."]}}